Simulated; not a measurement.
{"material": "amorphous SiO₂/largely crystalline HfO₂ with an oxide layer of 50% B and 50% V", "family": "dipole layers between amorphous silica and largely crystalline hafnia", "design": {"dopant": "B", "codopant": "V", "share": 50}, "added_cations_1e14_per_cm2": {"B": 3.63, "V": 3.63}, "method": "Learned potentials made this structure. NEP89 quenched the two films, and PET-MAD relaxed them, and then, with every mass set to 25 u, melted the middle of the stack at 5000 K, held it at 3200 K for 4.5 ps, cooled it to 1400 K in 9 ps and then to 100 K, and relaxed it. r²SCAN at 500 eV (PAW, Γ point, dipole correction) then relaxed it for up to 12 steps, towards 0.12 eV/Å. Atoms tagged 0 stayed where the potentials put them, and those tagged 2 moved as one body. The undoped stacks' and crystalline oxides' values were calculated beforehand in the DFT code, with the same PAW files. A threshold shift is the vacuum step of a blank, which is the same stack with a layer of HfO₂, less this stack's.", "check_against_measurements": "This method missed its check: for six elements, differences between mean shifts were 0.32 V off, where 0.25 was allowed and predicting no change gives 0.44. That supports a large change's direction, and not its size. The other quantities are unchecked. No measured shift was compared for B. No measured shift was compared for V.", "limits": "There is no silicon channel, gate metal or fixed charge, and the layer was put at the interface by hand. The potentials have no explicit long-range electrostatics. PET-MAD's energies favour large dipoles more than r²SCAN's do, so it probably exaggerates differences between layers. The slab's free faces can set its gap. The melt's height is fixed by an assumed volume for each oxide, which the added thickness mostly repeats.", "note": "This is one small glass. Its step scatters from glass to glass by 0.6 to 1.2 V, depending on the layer, so only the mean of many is a prediction. A state's shares are as the DFT code divides it among the atoms, and another division would give other shares.", "zero_of_the_shifts": "The blank only adds HfO₂ to HfO₂, which should shift nothing, yet its vacuum step lies 0.26 ± 0.05 V from that of the stack with no layer, for an unknown cause. So the zero of these shifts is unsure by about that much, and those from the blank were mostly more negative than the measured ones. This layer's mean shift is negative from the blank and positive from the stack with no layer, so the calculation doesn't show which way it moves a threshold.", "threshold_shift_of_all_cells_V": {"mean": -0.164, "standard_error": 0.074, "cells": 119, "mean_from_the_stack_with_no_layer": 0.111}, "r2SCAN": {"vacuum_step_hafnia_less_silica_eV": -1.071, "slab_gap_eV": 2.384, "highest_filled_state_shares": {"O": 0.95, "Si": 0.0, "Hf": 0.05, "B": 0.0, "V": 0.0}, "lowest_empty_state_shares": {"O": 0.24, "Si": 0.01, "Hf": 0.01, "B": 0.0, "V": 0.73}, "threshold_shift_V": 0.105, "largest_force_left_eV_per_angstrom": 0.059, "dopants": {"B": {"effective_coordination_number": 2.98, "oxygen_bond_angstrom": 1.369, "share_of_its_oxygens_on_Si": 0.17, "share_of_its_oxygens_on_Hf": 0.83}, "V": {"effective_coordination_number": 3.79, "oxygen_bond_angstrom": 1.713, "share_of_its_oxygens_on_Si": 0.31, "share_of_its_oxygens_on_Hf": 0.56}}, "Si_O_Si_bridges": 43, "oxygens_on_one_Si": 10, "O_O_bonds": 0}, "HSE06_on_that_structure": {"vacuum_step_hafnia_less_silica_eV": -1.167, "slab_gap_eV": 3.632}, "structure_from_the_learned_potentials": {"cell_angstrom": [10.5, 10.5, 29.0], "elements": "O Si Si Si O O O Si O O O O O O O Si O O Si Si O O Si O O Si O O Si O Si O Si O Si O O O Si O O O O O Si Si O O O Si O O O O Si O O Si O O O O O Si O Si O Si Si Si O O O O Hf O O O Hf Hf O Hf O Hf Hf O O Hf O O O O Hf O O O O Hf Hf O O O Hf O O Hf O O O O Hf O Hf Hf O O Hf Hf Hf O O O O O O O O O Hf O O Hf Hf Hf Hf O O O O Hf O O O O B B V V O O V O B O O O O O O O O O O O B V O O", "tags": "000101011001010100111011011100010111100000010000100101010111101011000101121212111112222212121112122222221121222112121211212212111121221211222111111111111111111111111111", "positions_angstrom": [[7.743, 0.365, 5.51], [9.655, 6.299, 8.129], [7.18, 1.645, 6.385], [9.214, 7.386, 11.048], [1.966, 5.513, 5.712], [2.842, 4.002, 9.664], [10.245, 7.582, 7.344], [2.364, 9.33, 10.273], [1.52, 0.075, 10.843], [6.762, 8.245, 5.316], [7.498, 1.3, 7.963], [9.578, 0.964, 10.155], [8.402, 5.485, 7.478], [4.602, 3.463, 13.857], [0.429, 5.288, 8.051], [8.356, 1.535, 13.411], [3.124, 0.401, 6.737], [3.268, 7.054, 7.475], [2.731, 8.151, 14.595], [3.589, 5.114, 10.587], [7.096, 4.616, 12.719], [9.973, 4.476, 5.759], [6.654, 7.806, 12.781], [8.046, 4.589, 16.046], [5.882, 6.712, 7.303], [1.466, 6.896, 11.973], [9.546, 8.96, 10.865], [7.315, 10.154, 10.067], [1.796, 0.036, 7.607], [5.55, 1.588, 6.186], [4.544, 6.226, 8.061], [1.714, 7.981, 10.811], [3.195, 3.532, 8.153], [9.199, 6.671, 9.61], [0.42, 2.709, 12.835], [9.278, 2.704, 12.776], [0.991, 4.204, 13.297], [1.057, 1.199, 8.501], [6.973, 10.341, 8.512], [4.412, 6.795, 5.176], [4.245, 4.676, 7.679], [9.366, 8.758, 5.325], [4.045, 2.17, 8.262], [4.753, 4.47, 11.511], [7.913, 9.271, 5.905], [8.308, 4.665, 6.081], [7.144, 5.593, 5.278], [2.264, 9.379, 8.652], [6.787, 2.008, 13.349], [2.872, 6.86, 5.897], [5.365, 10.351, 8.154], [4.383, 6.256, 9.683], [7.734, 9.245, 7.554], [3.833, 9.455, 10.963], [6.051, 6.814, 5.691], [0.902, 2.442, 11.274], [7.751, 3.126, 6.055], [8.708, 10.334, 10.903], [1.77, 8.834, 15.695], [5.909, 9.219, 12.511], [1.901, 7.293, 13.482], [1.903, 3.441, 7.141], [7.457, 7.855, 14.18], [0.908, 4.65, 6.618], [10.353, 6.664, 11.958], [4.391, 9.773, 12.447], [0.64, 10.018, 6.636], [0.274, 8.526, 6.144], [4.538, 0.976, 7.304], [0.673, 1.253, 10.143], [1.712, 7.989, 5.507], [8.432, 0.228, 12.449], [8.652, 7.5, 20.141], [2.15, 5.68, 22.002], [10.146, 2.084, 19.476], [10.123, 2.185, 21.796], [7.003, 9.56, 18.391], [2.151, 9.181, 22.005], [1.947, 4.057, 18.482], [4.314, 6.368, 19.747], [3.942, 9.975, 17.689], [9.716, 5.663, 19.79], [8.641, 1.276, 14.971], [3.617, 9.18, 23.403], [6.281, 0.437, 22.301], [7.396, 2.188, 22.003], [4.869, 5.686, 21.818], [6.281, 7.434, 22.301], [5.962, 3.5, 19.78], [4.912, 0.434, 23.775], [3.385, 8.02, 19.855], [7.727, 3.937, 23.819], [10.167, 8.845, 19.553], [8.797, 0.31, 19.383], [0.757, 3.911, 20.125], [7.394, 9.186, 22.006], [9.064, 2.357, 17.653], [3.617, 2.179, 23.403], [8.874, 2.185, 23.383], [10.166, 7.435, 23.75], [7.725, 0.438, 23.818], [10.122, 5.684, 21.796], [3.616, 5.68, 23.4], [4.868, 9.185, 21.819], [0.713, 7.291, 20.169], [10.292, 1.726, 15.986], [2.469, 7.429, 23.819], [0.923, 0.241, 20.085], [2.469, 3.93, 23.818], [4.912, 7.431, 23.776], [1.037, 0.43, 22.284], [1.035, 2.314, 17.994], [4.339, 5.718, 16.485], [1.037, 3.93, 22.281], [3.157, 5.653, 18.159], [2.468, 0.429, 23.824], [7.498, 3.49, 18.276], [8.874, 5.684, 23.383], [9.353, 6.127, 16.692], [5.899, 5.332, 15.015], [10.167, 3.932, 23.752], [0.238, 6.284, 15.25], [10.164, 0.434, 23.751], [4.912, 3.933, 23.777], [6.062, 7.282, 20.224], [4.87, 2.187, 21.82], [3.316, 4.019, 20.197], [6.802, 1.318, 18.267], [2.848, 9.833, 19.343], [8.065, 5.564, 18.44], [2.151, 2.178, 22.005], [7.253, 7.494, 18.611], [1.036, 7.431, 22.281], [8.872, 9.184, 23.383], [5.598, 0.046, 16.972], [7.396, 5.685, 22.004], [2.607, 4.689, 15.778], [8.785, 3.65, 19.849], [7.727, 7.434, 23.818], [6.281, 3.936, 22.302], [10.122, 9.184, 21.796], [3.773, 7.215, 15.389], [0.227, 5.31, 18.031], [9.481, 7.799, 17.879], [7.073, 8.131, 15.462], [1.133, 9.43, 16.746], [5.17, 1.902, 13.876], [1.095, 4.815, 14.948], [1.346, 9.1, 18.086], [3.802, 2.865, 18.107], [4.336, 2.709, 19.691], [2.427, 5.685, 11.536], [7.602, 0.265, 18.729], [0.235, 10.411, 16.506], [5.111, 1.309, 15.47], [0.113, 3.794, 15.799], [4.382, 0.898, 12.687], [3.871, 1.007, 19.896], [7.569, 7.319, 16.441], [6.245, 9.165, 15.763], [5.439, 6.714, 12.818], [7.724, 7.348, 11.671], [0.763, 1.762, 14.117], [3.517, 9.248, 13.697], [6.698, 4.671, 15.926], [5.602, 4.958, 13.007], [5.396, 6.692, 17.953], [5.942, 4.149, 16.967]]}, "structure_after_r2SCAN": {"cell_angstrom": [10.5, 10.5, 29.0], "elements": "O Si Si Si O O O Si O O O O O O O Si O O Si Si O O Si O O Si O O Si O Si O Si O Si O O O Si O O O O O Si Si O O O Si O O O O Si O O Si O O O O O Si O Si O Si Si Si O O O O Hf O O O Hf Hf O Hf O Hf Hf O O Hf O O O O Hf O O O O Hf Hf O O O Hf O O Hf O O O O Hf O Hf Hf O O Hf Hf Hf O O O O O O O O O Hf O O Hf Hf Hf Hf O O O O Hf O O O O B B V V O O V O B O O O O O O O O O O O B V O O", "tags": "000101011001010100111011011100010111100000010000100101010111101011000101121212111112222212121112122222221121222112121211212212111121221211222111111111111111111111111111", "positions_angstrom": [[7.743, 0.365, 5.51], [9.655, 6.299, 8.129], [7.18, 1.645, 6.385], [9.144, 7.283, 11.035], [1.966, 5.513, 5.712], [2.77, 4.016, 9.634], [10.245, 7.582, 7.344], [2.254, 9.195, 10.251], [1.435, -0.052, 10.837], [6.762, 8.245, 5.316], [7.498, 1.3, 7.963], [9.551, 0.841, 10.111], [8.402, 5.485, 7.478], [4.492, 3.309, 13.768], [0.429, 5.288, 8.051], [8.278, 1.477, 13.369], [3.124, 0.401, 6.737], [3.268, 7.054, 7.475], [2.674, 7.984, 14.473], [3.546, 5.097, 10.562], [7.03, 4.536, 12.582], [9.973, 4.476, 5.759], [6.577, 7.658, 12.63], [8.023, 4.523, 15.537], [5.882, 6.712, 7.303], [1.359, 6.84, 11.852], [9.47, 8.861, 10.955], [7.283, 10.103, 10.059], [1.796, 0.036, 7.607], [5.55, 1.588, 6.186], [4.544, 6.226, 8.061], [1.516, 7.815, 10.572], [3.195, 3.532, 8.153], [9.173, 6.652, 9.578], [0.383, 2.55, 12.785], [9.245, 2.63, 12.762], [1.058, 4.002, 13.232], [1.057, 1.199, 8.501], [6.973, 10.341, 8.512], [4.412, 6.795, 5.176], [4.245, 4.676, 7.679], [9.366, 8.758, 5.325], [4.045, 2.17, 8.262], [4.687, 4.34, 11.419], [7.913, 9.271, 5.905], [8.308, 4.665, 6.081], [7.144, 5.593, 5.278], [2.264, 9.379, 8.652], [6.709, 1.936, 13.258], [2.872, 6.86, 5.897], [5.365, 10.351, 8.154], [4.355, 6.245, 9.683], [7.734, 9.245, 7.554], [3.677, 9.195, 11.024], [6.051, 6.814, 5.691], [0.863, 2.334, 11.231], [7.751, 3.126, 6.055], [8.669, 10.25, 10.901], [1.805, 8.764, 15.566], [5.904, 9.099, 12.347], [1.728, 7.497, 13.262], [1.903, 3.441, 7.141], [7.429, 7.676, 13.995], [0.908, 4.65, 6.618], [10.266, 6.499, 11.911], [4.369, 9.596, 12.423], [0.64, 10.018, 6.636], [0.274, 8.526, 6.144], [4.538, 0.976, 7.304], [0.638, 1.153, 10.116], [1.712, 7.989, 5.507], [8.389, 0.171, 12.425], [8.581, 7.156, 19.888], [2.086, 5.335, 21.748], [10.086, 1.784, 19.281], [10.06, 1.84, 21.541], [6.978, 9.241, 18.156], [2.087, 8.836, 21.751], [1.911, 3.715, 18.195], [4.286, 6.026, 19.539], [3.914, 9.611, 17.545], [9.682, 5.354, 19.53], [8.529, 1.165, 14.917], [3.553, 8.834, 23.148], [6.217, 0.091, 22.046], [7.332, 1.842, 21.749], [4.805, 5.34, 21.564], [6.217, 7.089, 22.047], [5.869, 3.267, 19.643], [4.848, 0.088, 23.521], [3.323, 7.639, 19.654], [7.663, 3.591, 23.565], [10.078, 8.528, 19.321], [8.719, 0.002, 19.217], [0.696, 3.557, 19.852], [7.33, 8.841, 21.751], [8.956, 2.083, 17.516], [3.553, 1.834, 23.148], [8.81, 1.839, 23.129], [10.102, 7.09, 23.496], [7.662, 0.092, 23.564], [10.058, 5.338, 21.541], [3.552, 5.334, 23.146], [4.804, 8.84, 21.565], [0.646, 6.978, 19.924], [10.238, 1.467, 15.885], [2.405, 7.084, 23.564], [0.852, -0.058, 19.856], [2.405, 3.584, 23.564], [4.848, 7.086, 23.521], [0.973, 0.084, 22.029], [0.953, 1.979, 17.712], [4.242, 5.377, 16.307], [0.973, 3.584, 22.026], [3.115, 5.319, 18.02], [2.404, 0.084, 23.569], [7.372, 3.164, 18.203], [8.81, 5.338, 23.129], [9.338, 5.815, 16.423], [5.782, 5.175, 14.839], [10.103, 3.586, 23.497], [0.414, 6.051, 15.133], [10.1, 0.089, 23.497], [4.848, 3.588, 23.522], [6.021, 6.951, 19.968], [4.806, 1.841, 21.565], [3.193, 3.578, 19.989], [6.684, 1.002, 18.181], [2.781, 9.461, 19.177], [8.055, 5.22, 18.13], [2.088, 1.833, 21.75], [7.203, 7.155, 18.352], [0.972, 7.085, 22.026], [8.809, 8.839, 23.129], [5.524, -0.253, 16.805], [7.332, 5.34, 21.749], [2.499, 4.15, 15.879], [8.7, 3.369, 19.702], [7.663, 7.089, 23.563], [6.217, 3.59, 22.047], [10.058, 8.839, 21.541], [3.457, 6.756, 15.178], [0.212, 4.988, 17.801], [9.458, 7.457, 17.66], [7.02, 7.883, 15.281], [1.04, 9.204, 16.591], [5.093, 1.761, 13.786], [1.088, 4.504, 14.905], [1.275, 8.822, 17.905], [3.818, 2.518, 17.876], [4.257, 2.344, 19.493], [2.434, 5.675, 11.572], [7.53, -0.056, 18.56], [0.049, 10.099, 16.366], [5.072, 1.1, 15.351], [-0.096, 3.603, 15.621], [4.317, 0.726, 12.61], [3.757, 0.662, 19.69], [7.552, 7.076, 16.23], [6.127, 8.86, 15.594], [5.338, 6.597, 12.689], [7.617, 7.167, 11.517], [0.711, 1.56, 14.037], [3.701, 9.023, 13.773], [6.693, 4.499, 15.654], [5.537, 4.845, 12.898], [5.334, 6.352, 17.701], [6.035, 3.877, 16.708]]}, "run_times": ["melt and quench of 2 cells with the learned potential PET-MAD, 64 runs (168 atoms): 3,073 to 8,856 s each on 4 vCPUs (AMD EPYC, Intel Xeon).", "r²SCAN relaxation, 128 runs (168 atoms): 133 to 904 s each on 16 vCPUs (AMD EPYC, Intel Xeon).", "HSE06 single point, 4 runs (168 atoms): 426 to 1,150 s each on 16 vCPUs (AMD EPYC, Intel Xeon)."]}